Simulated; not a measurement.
{"formula": "C14H18N2O4S", "space_group": "P-1", "property": "refractive index and optical absorption", "method": {"name": "r²SCAN+rVV10 by independent particles, moved to HSE06's gap, without excitons, local fields, phonons or spin–orbit coupling", "program": "dft", "known_error": "In our tests on three crystals of molecules or rare-gas atoms the refractive index was 6 to 9% too high, partly because their relaxed cells are denser than the measured ones."}, "notes": ["Local fields, which are strong in a molecule or a molecular ion, would lower the index most along its bonds, and can halve the birefringence, though they hardly changed a carbonate's.", "The onsets rest on HSE06's gap, which is too narrow in such crystals, and leave out excitons, which lower a real edge and so take back much of that error, or reverse it. In our two tests, that gap lay 0.3 and 0.4 eV above the measured edge of absorption.", "Coordinates of k are in the reciprocal axes of the conventional cell.", "The remaining notes are on the crystal's structure and ground state.", "In a crystal of molecules, the gap in r²SCAN+rVV10 was typically 35 to 45% narrower than by G₀W₀ in our tests."], "structure": {"cell": {"a": 5.625, "b": 9.513, "c": 13.41, "alpha": 73.39, "beta": 84.37, "gamma": 81.15}, "sites": [["C", "2i", 0.0073, 0.2737, 0.201], ["C", "2i", 0.0504, 0.8375, 0.7011], ["C", "2i", 0.0876, 0.1587, 0.7798], ["C", "2i", 0.088, 0.7907, 0.0603], ["C", "2i", 0.0946, 0.2218, 0.8608], ["C", "2i", 0.1062, 0.9159, 0.2216], ["C", "2i", 0.2099, 0.3725, 0.4422], ["C", "2i", 0.238, 0.8232, 0.6285], ["C", "2i", 0.2804, 0.8651, 0.0629], ["C", "2i", 0.2907, 0.9279, 0.1438], ["C", "2i", 0.311, 0.3858, 0.0738], ["C", "2i", 0.3465, 0.5498, 0.66], ["C", "2i", 0.4102, 0.5396, 0.3106], ["C", "2i", 0.4452, 0.2772, 0.4761], ["H", "2i", 0.0823, 0.7414, -0.003], ["H", "2i", 0.0799, 0.367, 0.5086], ["H", "2i", 0.1358, 0.3318, 0.3846], ["H", "2i", 0.2285, 0.1672, 0.7179], ["H", "2i", 0.2472, 0.4978, 0.0794], ["H", "2i", 0.2429, 0.2817, 0.8623], ["H", "2i", 0.2239, 0.5382, 0.7286], ["H", "2i", 0.2729, 0.9248, 0.5709], ["H", "2i", 0.2333, 0.3749, 0.0054], ["H", "2i", 0.2727, 0.5106, 0.6017], ["H", "2i", 0.3394, 0.5048, 0.2492], ["H", "2i", 0.369, 0.2158, 0.2161], ["H", "2i", 0.4249, 0.8726, 0.0026], ["H", "2i", 0.4426, 0.9824, 0.1489], ["H", "2i", 0.4285, 0.6572, 0.2817], ["H", "2i", 0.4172, 0.1616, 0.5055], ["H", "2i", 0.5064, 0.3716, 0.0647], ["H", "2i", 0.4825, 0.6889, 0.4626], ["O", "2i", 0.0184, 0.8928, 0.4192], ["O", "2i", 0.1542, 0.6404, 0.8505], ["O", "2i", 0.2429, 0.524, 0.3983], ["O", "2i", 0.3756, 0.0095, 0.3282], ["N", "2i", 0.2412, 0.2769, 0.1678], ["N", "2i", 0.3773, 0.7049, 0.6126], ["S", "2i", 0.1238, 0.9901, 0.3276]], "relaxed_in": "r²SCAN+rVV10", "starting_structure": "a measured one from the Crystallography Open Database"}, "values": {"refractive_index_at_long_wavelengths": 1.75, "electronic_permittivity": 3.05, "refractive_index_at_589_nm": 1.79, "refractive_index_at_589_nm_by_polarisation": {"at 51° from c": 1.66, "at 34° from b": 1.76, "at 46° from c": 1.93}, "birefringence_at_long_wavelengths": 0.219, "birefringence_at_589_nm": 0.264, "abbe_number": 23, "onset_of_direct_absorption_at_1_per_μm_eV": 4.05, "onset_above_band_gap_eV": 0.06, "onset_of_direct_absorption_at_10_per_μm_eV": 4.12, "direct_absorption_at_589_nm_per_μm": 0, "efficiency_of_an_ideal_solar_cell_0.5_μm_thick_by_direct_absorption_percent": 0.0}, "ground_state": {"method": "r²SCAN+rVV10", "program": "dft", "energy_above_hull_meV_per_atom": 224, "magnetic_order": "none"}, "notes_on_the_results": {"notes": ["Every transition is moved up by 0.86 eV, which makes the least direct gap 4.05 eV, as in HSE06. The band gap in HSE06 is 3.99 eV, and without phonons nothing is absorbed between the two.", "The transition across r²SCAN+rVV10's least direct gap, at a point near k = (0.5, 0.25, 0.17), is weak: its Kane energy 2|p|²/m is 0.14 eV, as a mean over polarisations. The first transition at that point whose mean Kane energy is 1 eV or more lies 1.74 eV higher. But absorption is strong just above that gap, so the transition across the least direct gap doesn't describe the edge.", "Some polarisation reaches 1 per μm at 4.05 eV, and at 5.45 eV all of them do, a spread of 1.40 eV. The first polarisation lies at 42° from b and the last at 56° from b, 72° apart. In between, the strongest absorption falls back to 0.17 per μm, at 4.56 eV.", "Up to 11 eV, the mean ε₂, smoothed by 0.1 eV, has 5 peaks, of which the lowest in energy and the most prominent are 1.7 at 4.3 eV, 1.7 at 4.7 eV, 3.3 at 6.0 eV and 1.2 at 7.8 eV."]}, "run_times": {"this_property": ["HSE06 single point with band energies (78 atoms, 12 k-points, bands at 5 k-points): 21 s on 32 vCPUs (AMD EPYC).", "r²SCAN+rVV10 single point with independent-particle optics (78 atoms, 30 k-points, 288 bands, k·p interpolation between the k-points): 65 s on 16 vCPUs (Intel Xeon).", "r²SCAN+rVV10 single point with independent-particle optics (78 atoms, 30 k-points, 1 k-point for the optics, 105 empty bands): 71 s on 16 vCPUs (Intel Xeon).", "Together these used 47 vCPU-minutes."]}}